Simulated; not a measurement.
{"formula": "SrAl2Ge2", "space_group": "P-3m1", "property": "vacancy", "of": {"defect": "Ge vacancy", "charge": 0}, "method": {"name": "r²SCAN supercell, relaxed in a fixed cell", "program": "dft", "known_error": "In 25 pure metals the vacancy's energy was 0.3 eV from the measured one on average and up to 1.1 eV off; no alloy or metallic compound was checked, and of magnetic compounds only two oxides, whose O vacancies were 0.3 and 0.9 eV too high."}, "caution": "The crystal's structure or ground state is in some doubt; see the notes after the results.", "values": {"formation_energy_with_its_atom_put_in_its_element_eV": null, "element_as": null, "change_of_net_moment_muB": null}, "structure": {"cell": {"a": 4.226, "c": 7.472}, "sites": [["Sr", "1a", 0, 0, 0], ["Al", "2d", "1/3", "2/3", 0.3762], ["Ge", "2d", "1/3", "2/3", 0.7265]], "relaxed_in": "r²SCAN", "starting_structure": "a calculated one from the Materials Project"}, "ground_state": {"method": "r²SCAN", "program": "dft", "energy_above_hull_meV_per_atom": 0, "magnetic_order": "none"}, "notes_on_the_results": {"notes": ["Its energy isn't settled. It seems to shift the Fermi level of so small a supercell, which can make its energy far too high. In a supercell of 50 atoms that repeats every 10.5 Å, the calculation gave 2.73 eV for the vacancy, against Ge (space group Fd-3m). A lone vacancy's energy in this crystal may be very different, so nothing here counts as a value. A learned potential (PET-OMat) gave DFT its first guess.", "The remaining notes are on the crystal's structure and ground state.", "Learned potentials relaxed some other structures of this formula and put them higher, and DFT didn't calculate them, so one may still be lower.", "The ground state's bands, in r²SCAN, touch or overlap only slightly, and that functional can close a real gap."]}, "run_times": {"this_property": ["The learned potential PET-OMat, relaxations of a supercell with a vacancy (49 atoms, 1 defect position): 33 s on 16 vCPUs (AMD EPYC).", "r²SCAN relaxation in a fixed cell, 3 runs (18 k-points): from 38 s (50 atoms, 4 steps) to 55 s (49 atoms, 5 steps) on 16 vCPUs (AMD EPYC), summing to 2.3 min.", "r²SCAN single point, 3 runs: from 22 s (5 atoms, 1,500 k-points) to 2.5 min (49 atoms, 150 k-points) on 16 vCPUs (AMD EPYC), summing to 3.3 min.", "r²SCAN single point (5 atoms, 180 k-points): 12 s on 4 vCPUs (AMD EPYC).", "Together these used 99 vCPU-minutes.", "Its runs, timed or not, include those on the perfect crystal, but not any shared ones behind its element's energy."]}}